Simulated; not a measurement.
{"formula": "C4H13N3NiO6V2", "space_group": "P-1", "property": "relaxed structure and formation energy", "method": {"name": "r²SCAN+rVV10", "program": "dft", "known_error": "On molecular and organic crystals with hydrogen in our tests, none with a Hubbard U, it put 14 formation energies 0.1 eV per atom below their measured enthalpies, and made volumes 5% too small, on average. Its competing phases and elements may have used one too. Put on one zero, their energies agreed within 0.13 meV per atom in nine of ten, but about one magnetic run in fifty ended in another state."}, "notes": ["The hull is built from a list of measured and predicted phases of these elements, in the same method. Most of those were relaxed by a learned potential and then loosely by DFT, which in a few left the potential's cell as it was.", "In our tests the cohesive energies of 22 transition metals missed by 0.4 eV per atom on average, and a compound carries its elements' errors in proportion.", "The formation energy leaves out zero-point energy, which matters with so much hydrogen, and in our tests those of compounds rich in N–H bonds lay 0.06 to 0.19 eV per atom below their measured enthalpies.", "An organic compound can lie far above the hull and still keep, since its bonds change only over high barriers.", "The groups are judged by their atoms' distances, and leave out bonds to metals.", "A label such as N1 counts that element's sites, in the structure's order.", "Without a U, the gap in r²SCAN+rVV10 of a compound with moments on an open d shell can be several times too narrow.", "r²SCAN+rVV10 can choose the wrong magnetic order, or give one to a crystal that really has none."], "caution": "Some of these results are doubtful; see the notes after them.", "structure": {"cell": {"a": 7.232, "b": 7.983, "c": 10.089, "alpha": 102.55, "beta": 102.94, "gamma": 98.07}, "sites": [["N", "2i", 0.1031, 0.1475, 0.3536], ["N", "2i", 0.195, 0.4054, 0.2188], ["N", "2i", 0.332, 0.0484, 0.1804], ["H", "2i", -0.0154, 0.0634, 0.3561], ["H", "2i", 0.0501, 0.6545, 0.6088], ["H", "2i", 0.097, 0.4687, 0.1716], ["H", "2i", 0.1455, 0.3557, 0.5377], ["H", "2i", 0.2138, 0.8407, 0.2495], ["H", "2i", 0.2132, 0.5894, 0.4134], ["H", "2i", 0.2579, 0.0212, 0.4945], ["H", "2i", 0.3225, 0.4401, 0.1955], ["H", "2i", 0.3423, 0.9656, 0.0913], ["H", "2i", 0.3821, 0.4507, 0.4167], ["H", "2i", 0.3982, 0.1958, 0.4585], ["H", "2i", 0.4641, 0.919, 0.3301], ["H", "2i", 0.4489, 0.1493, 0.2131], ["Ni", "2i", 0.0779, 0.1382, 0.1443], ["V", "2i", 0.223, 0.2433, 0.8743], ["V", "2i", 0.3216, 0.6511, 0.8912], ["C", "2i", 0.0996, 0.3291, 0.4228], ["C", "2i", 0.2311, 0.4552, 0.3738], ["C", "2i", 0.2783, 0.0832, 0.411], ["C", "2i", 0.3271, 0.9588, 0.2927], ["O", "2i", 0.0709, 0.1196, 0.9367], ["O", "2i", 0.1884, 0.8024, 0.8815], ["O", "2i", 0.1744, 0.4607, 0.9093], ["O", "2i", 0.1841, 0.1617, 0.7069], ["O", "2i", 0.3937, 0.6015, 0.748], ["O", "2i", 0.4724, 0.2613, 0.9593]], "relaxed_in": "r²SCAN+rVV10", "before_relaxation": {"source": "a measured one from the Crystallography Open Database", "space_group": "P-1", "cell": {"a": 7.377, "b": 8.093, "c": 10.235, "alpha": 101.81, "beta": 102.8, "gamma": 98.83}, "sites": [["N", "2i", 0.1021, 0.1488, 0.351], ["N", "2i", 0.2027, 0.4023, 0.2188], ["N", "2i", 0.3239, 0.0381, 0.1827], ["H", "2i", 0.0079, 0.0839, 0.3495], ["H", "2i", 0.0284, 0.6586, 0.6062], ["H", "2i", 0.1273, 0.4607, 0.1787], ["H", "2i", 0.1438, 0.3496, 0.515], ["H", "2i", 0.2023, 0.8532, 0.264], ["H", "2i", 0.2201, 0.5584, 0.4044], ["H", "2i", 0.2503, 0.035, 0.4837], ["H", "2i", 0.2997, 0.4259, 0.1963], ["H", "2i", 0.3271, 0.9665, 0.1149], ["H", "2i", 0.372, 0.4511, 0.4217], ["H", "2i", 0.383, 0.1769, 0.4474], ["H", "2i", 0.437, 0.9218, 0.3362], ["H", "2i", 0.4404, 0.1192, 0.2099], ["Ni", "2i", 0.0812, 0.1376, 0.1441], ["V", "2i", 0.2351, 0.2405, 0.8791], ["V", "2i", 0.3168, 0.6497, 0.8888], ["C", "2i", 0.1022, 0.3276, 0.4183], ["C", "2i", 0.2332, 0.4514, 0.3699], ["C", "2i", 0.2692, 0.0824, 0.4089], ["C", "2i", 0.3163, 0.957, 0.2975], ["O", "2i", 0.0805, 0.1161, 0.9371], ["O", "2i", 0.1774, 0.789, 0.8877], ["O", "2i", 0.1849, 0.4525, 0.9055], ["O", "2i", 0.2062, 0.1582, 0.7177], ["O", "2i", 0.3792, 0.615, 0.7454], ["O", "2i", 0.4765, 0.2613, 0.9693]]}}, "values": {"formation_energy_eV_per_atom": -0.861, "energy_above_hull_meV_per_atom": 78, "cohesive_energy_eV_per_atom": 4.57, "band_gap_eV": 1.59, "gap_is_direct": true, "least_direct_gap_eV": 1.59, "density_g_per_cm3": 2.2, "volume_Å3_per_atom": 9.36, "magnetic_order": "ferromagnetic", "kind_of_order_is_decided_in_this_method": false, "net_moment_μB_per_formula_unit": 2.0, "covalent_groups_of_non_metals_per_formula_unit": {"C4H13N3": 1}, "dimensions_of_bonding": 2, "is_polar": false, "nearest_neighbours_Å": {"N–H": 1.02, "H–C": 1.09, "V–O": 1.62, "Ni–O": 2.02}, "neighbours": {"N1": "1 H at 1.02 Å, 2 C at 1.47 and 1.48 Å (C–N–C 115°) and 1 Ni at 2.06 Å", "N2 and N3": "2 H at 1.02 Å (108° apart), 1 C at 1.47 to 1.48 Å and 1 Ni at 2.05 to 2.08 Å (C–N–Ni 106 to 109°)", "H1": "1 N at 1.02 Å, facing 1 O at 1.91 Å (N–H···O 151°)", "H2, H4, H5, H6, H7, H10, H11 and H12": "1 C at 1.09 to 1.10 Å", "H3, H8, H9 and H13": "1 N at 1.02 Å, facing 1 O at 2.06 to 2.18 Å (N–H···O 137 to 161°)", "Ni": "3 O (1 at 2.02, 1 at 2.06 and 1 at 2.08 Å) and 3 N (1 at 2.05, 1 at 2.06 and 1 at 2.08 Å) [NiO₃N₃ octahedron, angles 82 to 98°]", "V1 and V2": "4 O at 1.62 to 1.80 Å [VO₄ tetrahedron, uneven bonds, angles 107 to 113°]", "C1, C2, C3 and C4": "2 H at 1.09 to 1.10 Å (107 to 109° apart), 1 N at 1.47 to 1.48 Å and 1 C at 1.52 Å (N–C–C 107 to 111°)", "O1": "1 V at 1.69 Å and 2 Ni at 2.06 and 2.08 Å", "O2": "1 V at 1.65 Å and 1 Ni at 2.02 Å (V–O–Ni 148°)", "O3": "2 V at 1.80 Å (125° apart)", "O4 and O5": "1 V at 1.62 to 1.63 Å", "O6": "2 V at 1.79 and 1.80 Å (151° apart)"}, "shortest_distances_of_other_pairs_Å": {"Ni–Ni": 3.11, "V–V": 3.19, "Ni–V": 3.35}, "lowest_mixture_of_other_formulas": [{"formula": "NH3·H2O", "space_group": "Pbca", "share_of_atoms": 0.402, "formation_energy_eV_per_atom": -0.675}, {"formula": "V3O5(OH)", "space_group": "P2_1/c", "share_of_atoms": 0.23, "formation_energy_eV_per_atom": -2.485, "structure_is_by_analogy": true}, {"formula": "NH3", "space_group": "P2_13", "share_of_atoms": 0.138, "formation_energy_eV_per_atom": -0.365, "structure_is_from": "the Materials Project"}, {"formula": "C", "share_of_atoms": 0.132}, {"formula": "NH4CH2O2N", "space_group": "Ibam", "share_of_atoms": 0.063, "formation_energy_eV_per_atom": -0.731, "structure_is_from": "the Materials Project"}, {"formula": "Ni", "share_of_atoms": 0.035}], "energy_above_that_mixture_meV_per_atom": 78}, "measured": ["Measured at an unlisted temperature: a = 7.377 Å, b = 8.093 Å, c = 10.235 Å, α = 101.81°, β = 102.80° and γ = 98.83° (Zheng et al., Journal of the Chemical Society, Dalton Transactions, 1999; COD 7027172). The relaxed volume is 4.8% smaller. In the measured cell, the relaxed fractional coordinates put every atom but H within 0.19 Å of its measured place, and every H within 0.29 Å. A measured place of H is often rough, above all where it was found with X-rays, which hardly see H and put it too near the atom that it is bonded to."], "notes_on_the_results": {"notes": ["DFT reaches this structure both by itself and after a learned potential has taken the relaxation's first steps. No distortion of lower symmetry was looked for, except any that an order of spins or orbitals brings, so the crystal may be unstable against one.", "Another state ties with parallel spins, which are shown by convention.", "Through its 3 N and 3 O, Ni shares an edge with 1 Ni, and corners with 3 V. Through its 4 O, V1 shares corners with 2 Ni and 2 V (V–O–V 125 to 151°). Through its 4 O, V2 shares corners with 1 Ni and 2 V (V–O–V 125 to 151°). That count leaves out C.", "The strongest bonds, judged by their lengths, form layers, and the shortest contact between those is H–H at 2.03 Å. Between atoms other than H it is C–O at 3.16 Å.", "The formation energy is relative to N₂ molecules, H₂ molecules, ferromagnetic fcc Ni, bcc V, graphite and O₂ molecules.", "No other structure of this formula was found to lie lower.", "The magnetic order is undecided, since the lowest states are too close to rank with confidence.", "The band gap is direct, at the zone-boundary point k = (−0.5, 0.5, 0.5). Both edges of the gap belong to the majority spin. Here k is in the reciprocal axes of the conventional cell."]}, "run_times": {"relaxation_and_ground_state": ["The learned potential PET-OMat, first guess at the structure, which DFT may not use (58 atoms): 17 s on 4 vCPUs (Intel Xeon).", "r²SCAN+rVV10 single point, 25 runs: from 13 s (58 atoms, 24 k-points, spin-polarised, light settings) to 41 s (116 atoms, 12 k-points, spin-polarised, light settings) on 16 vCPUs (AMD EPYC), summing to 10 min.", "r²SCAN+rVV10 relaxation, 5 runs (spin-polarised): from 30 s (58 atoms, 12 k-points, 9 steps) to 1.8 min (116 atoms, 40 k-points, 2 steps) on 16 vCPUs (AMD EPYC), summing to 5.3 min.", "r²SCAN+rVV10 single point with band energies, 3 runs (58 atoms, 80 k-points, spin-polarised): from 60 s (bands at 30 k-points) to 81 s (bands at 88 k-points) on 16 vCPUs (AMD EPYC), summing to 3.4 min.", "Together these used 5.1 vCPU-hours."]}}